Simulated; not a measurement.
{"formula": "Na5Li3Ti5O14", "space_group": "P1", "property": "band gap", "method": {"name": "HSE06, without phonons or spin–orbit coupling, but for the values that name the coupling", "program": "dft"}, "notes": ["Coordinates of k are in the reciprocal axes of the conventional cell."], "caution": "The crystal's structure or ground state is in some doubt; see the notes after the results.", "structure": {"cell": {"a": 5.177, "b": 6.967, "c": 8.153, "alpha": 90.22, "beta": 101.2, "gamma": 97.33}, "sites": [["Na", "1a", 0, 0, 0], ["Na", "1a", 0.1336, 0.3091, 0.3158], ["Na", "1a", 0.3977, 0.8459, 0.849], ["Na", "1a", 0.5607, 0.1368, 0.144], ["Na", "1a", 0.8429, 0.7109, 0.7136], ["Li", "1a", 0.0542, 0.1527, 0.6438], ["Li", "1a", 0.3434, 0.7119, 0.2153], ["Li", "1a", 0.6619, 0.4691, 0.4171], ["Ti", "1a", 0.1866, 0.4259, 0.9309], ["Ti", "1a", 0.498, 0.9894, 0.4971], ["Ti", "1a", 0.6134, 0.282, 0.7692], ["Ti", "1a", 0.7632, 0.5798, 0.0864], ["Ti", "1a", 0.9371, 0.8595, 0.3701], ["O", "1a", 0.0847, 0.6738, 0.9819], ["O", "1a", 0.1682, 0.8833, 0.5768], ["O", "1a", 0.2385, 0.9821, 0.2843], ["O", "1a", 0.32, 0.1796, 0.8792], ["O", "1a", 0.4319, 0.2691, 0.5539], ["O", "1a", 0.4558, 0.4499, 0.1598], ["O", "1a", 0.5269, 0.5366, 0.8549], ["O", "1a", 0.6121, 0.7512, 0.4552], ["O", "1a", 0.6929, 0.8286, 0.1226], ["O", "1a", 0.7036, 0.0262, 0.7308], ["O", "1a", 0.796, 0.1014, 0.4036], ["O", "1a", 0.8921, 0.3121, 0.0257], ["O", "1a", 0.9479, 0.4033, 0.7208], ["O", "1a", 0.9719, 0.5952, 0.3061]], "relaxed_in": "r²SCAN", "starting_structure": "a calculated one from the Materials Project"}, "values": {"band_gap_eV": 4.88, "gap_type": "indirect", "valence_top_at": "Γ", "conduction_bottom_at": "zone-boundary point k = (0.5, 0, −0.5)", "least_direct_gap_eV": 4.97, "least_direct_gap_at": "zone-boundary point k = (0, 0.5, 0)", "band_gap_with_spin_orbit_eV": 4.88}, "ground_state": {"method": "r²SCAN", "program": "dft", "energy_above_hull_meV_per_atom": 17, "band_gap_eV": 3.68, "magnetic_order": "none"}, "notes_on_the_results": {"notes": ["Spin–orbit coupling doesn't change the gap in r²SCAN on this structure, and so is taken not to change HSE06's.", "The remaining notes are on the crystal's structure and ground state.", "Learned potentials relaxed some other structures of this formula and put them higher, and DFT didn't calculate them, so one may still be lower."], "on_the_method": {"known_error": "In our tests on 35 oxides of early transition metals to which it gave over 4 eV, HSE06's gap was always wider than the measured one, mostly an edge of absorption, by 1.0 eV on average."}}, "run_times": {"this_property": ["HSE06 single point with band energies (27 atoms, 24 k-points, bands at 8 k-points): 81 s on 16 vCPUs (Intel Xeon).", "r²SCAN+SOC single point with band energies (27 atoms, 40 k-points, with a search for the band edges over many further k-points): 1.9 min on 16 vCPUs (Intel Xeon).", "Together these used 52 vCPU-minutes.", "Of these, the runs added for a study of the band edges with spin–orbit coupling (methods run: r²SCAN+SOC) used 30 vCPU-minutes.", "A calculation may also rest on runs that weren't added for it."]}}